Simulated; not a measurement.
{"formula": "Ca5MnO6", "space_group": "C2/m", "property": "electric field gradients and quadrupole couplings", "method": {"name": "r²SCAN+U (U = 1.7 eV on Mn)", "program": "dft", "known_error": "In our tests on 74 crystals, none a known magnet or with a U, 83 quadrupole couplings lay typically 10% from the measured ones, but small ones can be far off, and in four salts with nearly degenerate d orbitals Fe's Mössbauer splittings were mostly 1.6 to 3 times too large."}, "notes": ["The gradients are for atoms at rest. Vzz is the tensor's principal value of largest size. A coupling is the size of eQVzz/h, for the isotope's tabulated quadrupole moment Q (Stone, IAEA, INDC(NDS)-0833, 2021). A site's number counts its element's sites in the structure's order.", "The gradients are those of the magnetic state, whose order, uneven filling of the orbitals or slight distortion can give a site a gradient or an asymmetry that the structure's symmetry forbids. Where it makes a site's atoms differ, the largest is given. An NQR line leaves out the hyperfine field of that order, which would split it.", "The remaining notes are on the crystal's structure and ground state.", "In our tests on oxides of divalent Mn or Ni, the gap in r²SCAN with a U was mostly too narrow, by up to 1.8 eV.", "r²SCAN+U can choose the wrong magnetic order, or give one to a crystal that really has none."], "caution": "The crystal's structure or ground state is in some doubt; see the notes after the results.", "structure": {"cell": {"a": 5.801, "b": 10.053, "c": 5.796, "beta": 109.44}, "sites": [["Ca", "2a", 0, 0, 0], ["Ca", "4g", 0, 0.3353, 0], ["Ca", "4h", 0, 0.167, 0.5], ["Mn", "2d", 0, 0.5, 0.5], ["O", "4i", 0.2557, 0, 0.745], ["O", "8j", 0.2459, 0.3367, 0.7474]], "relaxed_in": "r²SCAN+U (U = 1.7 eV on Mn)", "starting_structure": "a calculated one from the Alexandria database"}, "values": {"sites": {"Ca1": {"Vzz_1e21_V_per_m2": 1.66, "asymmetry": 0.71, "isotope": "43Ca", "quadrupole_coupling_size_MHz": 1.64, "highest_NQR_line_MHz": 0.333}, "Ca2": {"Vzz_1e21_V_per_m2": -0.97, "asymmetry": 0.16, "isotope": "43Ca", "quadrupole_coupling_size_MHz": 0.96, "highest_NQR_line_MHz": 0.205}, "Ca3": {"Vzz_1e21_V_per_m2": 0.59, "asymmetry": 0.03, "isotope": "43Ca", "quadrupole_coupling_size_MHz": 0.587, "highest_NQR_line_MHz": 0.126}, "Mn": {"Vzz_1e21_V_per_m2": -0.27, "asymmetry": 0.57, "Vzz_axis": "towards a neighbouring O", "isotope": "55Mn", "quadrupole_coupling_size_MHz": 2.17, "highest_NQR_line_MHz": 0.617}, "O1": {"Vzz_1e21_V_per_m2": 2.64, "asymmetry": 0.12, "isotope": "17O", "quadrupole_coupling_size_MHz": 1.63, "highest_NQR_line_MHz": 0.488}, "O2": {"Vzz_1e21_V_per_m2": 2.62, "asymmetry": 0.06, "isotope": "17O", "quadrupole_coupling_size_MHz": 1.62, "highest_NQR_line_MHz": 0.487}}}, "ground_state": {"method": "r²SCAN+U", "program": "dft", "energy_above_hull_meV_per_atom": 15, "magnetic_order": "antiferromagnetic", "kind_of_order_is_decided_in_this_method": false}, "notes_on_the_results": {"notes": ["By Löwdin's projections, Mn's d orbitals hold 5.22 electrons, and dxy + dx²−y² − (dxz + dyz)/2 − dz² is 0.00, with z along the axis of Vzz. These counts move charge from anions to cations, so they compare only between sites with like neighbours, and to about 0.03 electron. A positive imbalance makes Vzz more positive, but uneven p orbitals, which aren't counted, often outweigh it.", "The remaining notes are on the crystal's structure and ground state.", "The magnetic order is undecided, since the lowest states are too close to rank with confidence.", "The gap depends on the order: in r²SCAN+U and on the same k-points, another state, with a net moment of 5.0 μB per formula unit, has a gap that is 0.36 eV narrower."]}, "run_times": {"this_property": ["r²SCAN+U single point with electric field gradients (24 atoms, 147 k-points, spin-polarised): 40 s on 16 vCPUs (Intel Xeon).", "r²SCAN+U single point (24 atoms, 147 k-points, spin-polarised): 61 s on 16 vCPUs (Intel Xeon).", "Together these used 27 vCPU-minutes."]}}